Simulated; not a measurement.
{"formula": "TbFeO3", "space_group": "Pnma", "property": "the electronic and static permittivities, Born charges and optical vibrations at Γ", "method": {"name": "the dielectric response, starting from the crystal as relaxed in B3LYP", "program": "our DFT code", "run_in": "B3LYP", "as_run": ["Our DFT code calculated the response to a field and the vibrations at Γ by perturbation theory in B3LYP, for the relaxed crystal, in its magnetic order. The force constants come from a coarser k-mesh than usual, on which soft polar vibrations come out too soft."], "by_quantity": ["birefringence: B3LYP, of the electrons alone, at long wavelengths; in size", "refractive index: B3LYP, of the electrons alone, at long wavelengths"], "in_general": "Perturbation theory gives the electronic permittivity and, except in most magnets, the Born charges. Where it can't take the ground state's functional, another stands in. Harmonic vibrations give the ions' part. Against measurements, r²SCAN's electronic permittivity was typically 5% off (HSE06's 2%), at worst 31% high or 66% low, and the top frequency 3%. Across 120 crystals, r²SCAN's static permittivity was typically 4% off below 20, and 21% above. Our DFT code gives the electrons' response and force constants. A repeat uses VASP. Our own scripts take slopes where runs give only forces or Berry phases, impose symmetry and sum rules, find the modes, and apply Gonze and Lee's formulas.", "caveats": ["Our PAW files hold the 4f electrons of Tb in the core, as those of a trivalent ion, so its 4f moments and levels are left out unless a method treats that shell by name."]}, "notes": ["Our DFT code calculated the response to a field and the vibrations at Γ by perturbation theory in B3LYP, for the relaxed crystal, in its magnetic order. The force constants come from a coarser k-mesh than usual, on which soft polar vibrations come out too soft."], "structure": {"cell": {"a": 5.648, "b": 7.699, "c": 5.341}, "sites": [["Tb", "4c", 0.0676, 0.25, 0.4814], ["Fe", "4a", 0, 0, 0], ["O", "4c", 0.4609, 0.25, 0.6106], ["O", "8d", 0.1968, 0.5572, 0.6958]], "relaxed_in": "B3LYP", "starting_structure": "a measured one from the Crystallography Open Database"}, "values": {"electronic_permittivity": 5.32, "static_permittivity": 31.1, "refractive_index": 2.306, "birefringence": 0.055, "lowest_optical_vibration_at_Γ_in_cm⁻¹": 76, "highest_vibration_at_Γ_without_the_longitudinal_shift_in_cm⁻¹": 636, "highest_vibration_at_Γ_with_the_longitudinal_shift_in_cm⁻¹": 636}, "notes_on_the_results": {"notes": ["Electronic permittivity ε∞, with the ions held: 5.44 along a, 5.19 along b and 5.32 along c, with a mean of 5.32. Well below the gap and above the vibrations, the mean gives a refractive index of 2.306, and the birefringence is 0.055.", "Born charges in e, as means over directions: Tb +3.85, Fe +4.17, O1 −2.68 (principal values −3.35, −2.75 and −1.95), O2 −2.67 (principal values −3.48, −2.37 and −2.16).", "Static permittivity, with the ions free and the cell held: 29.5 along a, 32.3 along b and 31.5 along c, with a mean of 31.1. Of the 25.8 that the ions add to the mean, 4.72 comes from the vibration at 223 cm⁻¹ (kinetic energy 63% Fe and 33% O), 4.22 from that at 220 cm⁻¹ (61% O and 33% Fe) and 3.39 from that at 284 cm⁻¹ (49% O and 49% Fe). The lowest vibration that adds 0.1 or more is at 106 cm⁻¹ (77% Tb and 20% Fe), and adds 0.25. The polar vibrations' mean frequency, weighted by what each adds and taken over inverse squares, is 209 cm⁻¹.", "Optical vibrations at Γ, without the longitudinal shift, run from 76 to 636 cm⁻¹, and number 57. The lowest one's kinetic energy is 81% Tb and 10% O, and the highest one's 100% O. With the field that a long polar wave brings, the polar vibrations reach 626 cm⁻¹ at most, so the highest frequency is still the 636 of one that isn't polar."]}, "run_times": {"this_calculation": ["Our DFT code, B3LYP DFPT Γ-point phonons with their ground state (20 atoms, 3×3×3 k-mesh, spin-polarised): 58 min on 32 vCPUs (Intel Xeon).", "Our DFT code, B3LYP single point (20 atoms, 24 k-points, spin-polarised): 2.8 min on 16 vCPUs (AMD EPYC).", "Our DFT code, B3LYP DFPT permittivity and Born charges with their ground state (20 atoms, 24 k-points, spin-polarised): 8.6 min on 32 vCPUs (AMD EPYC).", "Together these used 36 vCPU-hours."]}}